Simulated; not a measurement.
{"formula": "Y2Pt4Ga3Sn", "space_group": "P-4m2", "property": "Bader charges", "method": {"name": "r²SCAN, with Bader's analysis of the density", "program": "our DFT code", "known_error": "In our tests on over 100 crystals, our DFT code's and VASP's mean charges of an element differed by 0.01 e in the median, and by about 0.3 e at most, in perchlorates, where our DFT code's match a calculation with all the electrons."}, "notes": ["Sites are numbered by element in the order of the structure's list, and are given only where an element's atoms differ by 0.05 e or more.", "A Bader charge is not an oxidation state: in a salt it's usually smaller, and in an alloy it also counts how the atoms share the space.", "Our own script averages the atoms' charges, and gives any maximum of the density on a bond between two like atoms of a non-metal or metalloid to those atoms.", "Electrons between the atoms, as in an electride, count as an atom's unless the density has a maximum there.", "The values leave out spin–orbit coupling."], "structure": {"cell": {"a": 4.127, "c": 11.122}, "sites": [["Y", "2g", 0, 0.5, 0.2437], ["Pt", "1a", 0, 0, 0], ["Pt", "1b", 0.5, 0.5, 0], ["Pt", "2g", 0, 0.5, 0.6514], ["Ga", "1c", 0.5, 0.5, 0.5], ["Ga", "2g", 0, 0.5, 0.8695], ["Sn", "1d", 0, 0, 0.5]], "relaxed_in": "r²SCAN", "starting_structure": "a calculated one from the Alexandria database"}, "values": {"mean_charges_e": {"Y": 1.85, "Pt": -1.34, "Ga": 0.4, "Sn": 0.48}, "charges_of_unlike_sites_e": {"Pt1": -0.98, "Pt2": -0.98, "Pt3": -1.71}, "mean_basin_volumes_Å3": {"Y": 15.6, "Pt": 24.2, "Ga": 14.1, "Sn": 18.9}}, "ground_state": {"method": "r²SCAN", "program": "our DFT code", "energy_above_hull_meV_per_atom": 31, "magnetic_order": "none"}, "run_times": {"this_property": ["Our DFT code, r²SCAN single point with Bader charges (10 atoms, 432 k-points): 33 s on 4 vCPUs (AMD EPYC)."]}}